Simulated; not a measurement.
{"formula": "ScCo2RhC", "space_group": "P4/mmm", "property": "relaxed structure and formation energy", "method": {"name": "r²SCAN", "program": "dft", "known_error": "On magnetic metals in our tests, it missed measured formation enthalpies by 0.08 eV per atom and volumes by 2% on average. Its competing phases and elements may have used any of our builds. Put on one zero, their energies agreed within 0.13 meV per atom in nine of ten, but about one magnetic run in fifty ended in another state."}, "notes": ["A learned potential took the relaxation's first steps, and DFT finished it. No distortion of lower symmetry was looked for, except any that an order of spins or orbitals brings, so the crystal may be unstable against one.", "The hull is built from a list of measured and predicted phases of these elements, in the same method. Most of those were relaxed by a learned potential and then loosely by DFT, which in a few left the potential's cell as it was.", "In our tests the cohesive energies of 22 transition metals missed by 0.4 eV per atom on average, and a compound carries its elements' errors in proportion.", "The states at the Fermi level are averaged over about 0.1 eV.", "Our list of phases has no other structure of this formula, so none was compared.", "r²SCAN puts the magnetic metals Cr, Fe and Co too low in energy beside many of their compounds, so one that has been made can seem unstable, most of all where that element is among its competing phases. In our tests, the formation energies of CoSb, Co₂P, Zr₂Co, HfCo₂, FeGe, FeSi and Cr₃Si lay about 0.1 to 0.2 eV per atom above measured ones, but those of Pt's alloys with Cr or Fe (CrPt₃, FePt, FePt₃ and Fe₃Pt) lay about as far below.", "r²SCAN can give a metal moments that are too large, or that the real one lacks, and can choose the wrong order."], "values": {"formation_energy_eV_per_atom": -0.28, "energy_above_hull_meV_per_atom": 150, "cohesive_energy_eV_per_atom": 5.59, "band_gap_eV": 0.0, "states_at_fermi_level_per_eV_per_atom": 0.19, "unenhanced_sommerfeld_coefficient_mJ_per_K2_per_mol_of_atoms": 0.45, "density_g_per_cm3": 7.65, "volume_Å3_per_atom": 12.06, "magnetic_order": "antiferromagnetic", "kind_of_order_is_decided_in_this_method": true, "net_moment_μB_per_formula_unit": 0.0, "dimensions_of_bonding": 3, "is_polar": false, "nearest_neighbours_Å": {"Co–C": 1.91, "Rh–C": 2.06, "Sc–Rh": 2.7}, "neighbours": {"Sc": "4 Rh at 2.70 Å and 8 Co at 2.81 Å [cuboctahedron]", "Co": "2 C at 1.91 Å (180° apart), 4 Co at 2.70 Å, 4 Sc at 2.81 Å and 4 Rh at 2.81 Å", "Rh": "2 C at 2.06 Å (180° apart), 4 Sc at 2.70 Å and 8 Co at 2.81 Å", "C": "4 Co at 1.91 Å and 2 Rh at 2.06 Å [CCo₄Rh₂ octahedron]"}, "shortest_distances_of_other_pairs_Å": {"Sc–Sc": 3.82, "Rh–Rh": 3.82}, "lowest_mixture_of_other_formulas": [{"formula": "ScRh", "space_group": "Pm-3m", "share_of_atoms": 0.4, "formation_energy_eV_per_atom": -1.075, "structure_is_from": "the Materials Project"}, {"formula": "Co", "share_of_atoms": 0.4}, {"formula": "C", "share_of_atoms": 0.2}], "energy_above_that_mixture_meV_per_atom": 150}, "structure": {"cell": {"a": 3.823, "c": 4.125}, "sites": [["Sc", "1a", 0, 0, 0], ["Co", "2e", 0, 0.5, 0.5], ["Rh", "1c", 0.5, 0.5, 0], ["C", "1d", 0.5, 0.5, 0.5]], "relaxed_in": "r²SCAN", "before_relaxation": {"source": "a calculated one from the Alexandria database", "space_group": "P4/mmm", "cell": {"a": 3.827, "c": 4.108}, "sites": [["Sc", "1a", 0, 0, 0], ["Co", "2e", 0, 0.5, 0.5], ["Rh", "1c", 0.5, 0.5, 0], ["C", "1d", 0.5, 0.5, 0.5]]}}, "notes_on_the_results": {"notes": ["The formation energy is relative to hcp Sc (ferromagnetic in r²SCAN, unlike the real metal; the moments lower that metal by about 40 meV per Sc atom), ferromagnetic fcc Co (lower in r²SCAN than its usual form), fcc Rh and graphite.", "It has no gap, as the valence and conduction bands overlap, by at least 0.21 eV."]}, "run_times": {"relaxation_and_ground_state": ["The learned potential PET-OMat, first guess at the structure, which DFT may not use (5 atoms): 10 s on 4 vCPUs (AMD EPYC).", "r²SCAN single point, 13 runs: from 7 s (5 atoms, 686 k-points, light settings) to 38 s (10 atoms, 384 k-points, spin-polarised, light settings) on 4 vCPUs (AMD EPYC), summing to 3.7 min.", "r²SCAN single point, 6 runs (spin-polarised): from 11 s to 13 s (both of those: 20 atoms, 180 k-points, light settings) on 16 vCPUs (AMD EPYC), summing to 72 s.", "r²SCAN relaxation (5 atoms, 588 k-points, spin-polarised, 5 steps): 19 s on 4 vCPUs (AMD EPYC).", "r²SCAN relaxation, 3 runs (spin-polarised): from 10 s (5 atoms, 588 k-points, 5 steps) to 18 s (10 atoms, 7×7×7 k-mesh, 6 steps) on 16 vCPUs (AMD EPYC), summing to 44 s.", "r²SCAN single point with band energies, 3 runs (5 atoms, 1,400 k-points, spin-polarised): from 10 s (bands at 916 k-points) to 15 s (bands at 915 k-points) on 16 vCPUs (AMD EPYC), summing to 36 s.", "r²SCAN single point with band energies (5 atoms, 1,400 k-points, bands at 28 k-points, spin-polarised): 29 s on 4 vCPUs (AMD EPYC).", "Together these used 59 vCPU-minutes."]}}